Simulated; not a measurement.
{"formula": "Y(SeO4)F", "space_group": "C2/m", "property": "vacancy", "of": {"defect": "Se vacancy", "charge": 0}, "method": {"name": "r²SCAN supercell, relaxed in a fixed cell", "program": "dft", "known_error": "In 25 pure metals the vacancy's energy was 0.3 eV from the measured one on average and up to 1.1 eV off, and five vacancies other than O's in compounds with a gap were 0.2 to 1.1 eV too low; no alloy or metallic compound was checked, and of magnetic compounds only two oxides, whose O vacancies were 0.3 and 0.9 eV too high."}, "notes": ["It is in a supercell of 112 atoms that repeats every 12.0 Å.", "In the compound the chemical potential of Se is at most its element's, and wherever it is lower, the vacancy costs less by as much.", "Only the neutral defect was calculated, though in a crystal with a gap a charged one may cost less.", "The remaining notes are on the crystal's structure and ground state.", "The gap in r²SCAN is typically 20 to 30% too narrow, by our tests."], "caution": "Some of these results are doubtful; see the notes after them.", "structure": {"cell": {"a": 9.065, "b": 7.114, "c": 6.657, "beta": 106.1}, "sites": [["Y", "4i", 0.2053, 0, 0.1199], ["Se", "4i", 0.35, 0, 0.7188], ["O", "4i", 0.2392, 0, 0.4824], ["O", "4i", 0.469, 0, 0.2686], ["O", "8j", 0.1922, 0.3228, 0.1438], ["F", "4i", 0.0226, 0, 0.8258]], "relaxed_in": "r²SCAN", "starting_structure": "a calculated one from the Alexandria database"}, "values": {"formation_energy_with_its_atom_put_in_its_element_eV": 6.02, "element_as": "trigonal Se (space group P3_121)", "change_of_net_moment_muB": 0.0}, "ground_state": {"method": "r²SCAN", "program": "dft", "energy_above_hull_meV_per_atom": 0, "magnetic_order": "none"}, "notes_on_the_results": {"notes": ["Those differ slightly, which adds to the error of any difference between the runs, and can by itself fail a check.", "With no atom moved, it would take 17.20 eV in a run without spin, and perhaps far less with spin.", "Relaxing moves the nearest atoms: 4 O by between 1.00 Å inwards and 0.10 Å outwards. That counts only the distance from the site, and the whole move is up to 2.24 Å. The distances that shorten by 0.4 Å or more, to under 3.6 Å, are 3 O–O from 2.70 to 1.42 Å, 3 O–Y from 4.39 to 3.21 Å, 1 O–Y from 4.38 to 3.30 Å, 1 O–Y from 5.00 to 3.42 Å, 2 O–O from 2.70 to 2.25 Å, 1 O–Se from 5.58 to 3.46 Å and 6 more, which may include new bonds.", "The crystal's gap in r²SCAN is 5.06 eV, and the vacancy leaves 2.0 electrons in it, about 0.5 eV above the valence band, and 2.0 electrons in it, about 1.4 eV above the valence band, and 2.0 electrons in it, about 2.0 eV above the valence band.", "A learned potential (PET-OMat) gave DFT its first guess. It also pushed the atoms around this vacancy to look for other minima, and the lowest that it reached in that way led DFT to the form that counts. Such a search can miss a still lower one. Nine further starting structures for DFT had a new bond or two between the vacancy's anions, or one anion moved into the empty site. Those gave no clearly lower form. Also relaxed: the same site from a starting structure with bonded anions, 0.96 eV higher (its largest move is O's 1.98 Å, its shortest new contact is O–O at 1.30 Å and its highest filled level lies about 3.0 eV above the valence band); the same site from a starting structure with an anion in the empty site, 1.06 eV higher (its largest move is O's 1.80 Å, its shortest new contact is O–O at 1.26 Å and its highest filled level lies about 0.9 eV above the valence band); the same site from a starting structure with bonded anions, 1.13 eV higher (its largest move is O's 1.31 Å, its shortest new contact is O–O at 1.20 Å and its highest filled level lies about 2.2 eV above the valence band); the same site from the undistorted crystal, 1.17 eV higher; the same site from a starting structure with an anion in the empty site, 1.53 eV higher."]}, "run_times": {"this_property": ["The learned potential PET-OMat, relaxations of a supercell with a vacancy (111 atoms, 1 defect position): 7.0 min on 16 vCPUs (AMD EPYC).", "r²SCAN relaxation in a fixed cell, 15 runs (4 k-points): from 45 s (112 atoms, 5 steps) to 4.0 min (111 atoms, 25 steps) on 16 vCPUs (AMD EPYC), summing to 26 min.", "r²SCAN single point, 24 runs (111 atoms): from 22 s (4 k-points) to 62 s (4 k-points, spin-polarised) on 16 vCPUs (AMD EPYC), summing to 18 min.", "r²SCAN single point, 2 runs (14 atoms): 8 s (32 k-points) and 12 s (96 k-points) on 4 vCPUs (AMD EPYC).", "r²SCAN single point, 2 runs (111 atoms, 4 k-points, spin-polarised): 1.8 to 1.9 min each on 16 vCPUs (AMD EPYC).", "Together these used 14 vCPU-hours.", "Its runs, timed or not, include those on the perfect crystal, but not any shared ones behind its element's energy."]}}